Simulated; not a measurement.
{"formula": "Ta3NbSn", "space_group": "C2/c", "property": "Mössbauer parameters", "of": {"nucleus": "119Sn"}, "method": {"name": "r²SCAN", "program": "dft", "known_error": "In our tests its isomer shifts missed 27 measured ones by 0.12 mm/s on average, and its splittings were typically a quarter off, and too large for tin(II)."}, "notes": ["The parameters are for atoms at rest. Velocities are for the γ ray of 23.87 keV. The splitting has the sign of eQVzz, for the excited level's tabulated quadrupole moment Q of −132 mb (Stone, IAEA, INDC(NDS)-0833, 2021). A site's number counts its element's sites in the structure's order.", "The isomer shift is against CaSnO₃ or SnO₂, from the density at the nucleus by a straight line that is fitted to the measured shifts of 27 sites. How well it ranks similar crystals hasn't been tested.", "Spin–orbit coupling is left out, which can move the gradients at and beside Ta and Sn. In our tests it moved some heavy elements' by next to nothing, and Bi's in Bi₂Se₃ by over half."], "values": {"sites": {"Sn1": {"isomer_shift_mm_per_s": 1.35, "quadrupole_splitting_mm_per_s": 0.12, "Vzz_1e21_V_per_m2": -1.44, "asymmetry": 0.14, "Vzz_axis": "towards a neighbouring Ta"}, "Sn2": {"isomer_shift_mm_per_s": 1.34, "quadrupole_splitting_mm_per_s": 0.15, "Vzz_1e21_V_per_m2": -1.81, "asymmetry": 0.26, "Vzz_axis": "towards a neighbouring Ta"}}, "mean_isomer_shift_mm_per_s": 1.34}, "structure": {"cell": {"a": 11.038, "b": 9.488, "c": 8.219, "beta": 119.79}, "sites": [["Ta", "8f", 0.1136, 0.125, 0.1593], ["Ta", "8f", 0.1923, 0.1266, 0.5462], ["Ta", "8f", 0.193, 0.3765, 0.0441], ["Nb", "8f", 0.1106, 0.3749, 0.6572], ["Sn", "4e", 0, 0.375, 0.25], ["Sn", "4e", 0, 0.875, 0.25]], "relaxed_in": "r²SCAN", "starting_structure": "a calculated one from the Alexandria database"}, "ground_state": {"method": "r²SCAN", "program": "dft", "energy_above_hull_meV_per_atom": 113, "magnetic_order": "none"}, "notes_on_the_results": {"notes": ["By Löwdin's projections, Sn1's valence shell holds 1.24 s and 3.03 p electrons, of which the p orbital along the axis of Vzz holds 1.01 electrons, and the two across it 1.01 each on average; Sn2's valence shell holds 1.25 s and 3.05 p electrons, of which the p orbital along the axis of Vzz holds 1.02 electrons, and the two across it 1.02 each on average. These counts move charge from anions to cations, so they compare only between sites with like neighbours, and to about 0.03 electron. In our tests an imbalance of under 0.2 electron followed the gradient poorly. In a few test crystals an s electron was worth about +3.6 mm/s of shift, and a p electron −0.4."]}, "run_times": {"this_property": ["r²SCAN single point with electric field gradients, 2 runs (20 atoms): 30 s (245 k-points) and 73 s (567 k-points) on 16 vCPUs (Intel Xeon).", "r²SCAN single point (20 atoms, 245 k-points): 47 s on 16 vCPUs (Intel Xeon).", "Together these used 40 vCPU-minutes."]}}